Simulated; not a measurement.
{"formula": "RbMoF6", "space_group": "Immm", "property": "relaxed structure and formation energy", "method": {"name": "r²SCAN+U (U = 2.7 eV on Mo)", "program": "dft", "known_error": "On oxides and halides with a U in our tests, it missed measured formation enthalpies by 0.03 eV per atom and volumes by 1% on average. Its competing phases and elements may have used any of our builds. Put on one zero, their energies agreed within 0.13 meV per atom in nine of ten, but about one magnetic run in fifty ended in another state."}, "notes": ["A learned potential took the relaxation's first steps, and DFT finished it. No distortion of lower symmetry was looked for, except any that an order of spins or orbitals brings, so the crystal may be unstable against one.", "The hull is built from a list of measured and predicted phases of these elements, in the same method. Most of those were relaxed by a learned potential and then loosely by DFT, which in a few left the potential's cell as it was.", "The energies of the metals with a U, and of O₂, F₂ and Cl₂, each have a shift that is fitted to measured formation enthalpies.", "In our tests on fluorides of Cr and Co, the method favoured the metal's higher valence by about 0.2 eV per metal atom, which bears on the energy above the hull.", "A label such as F1 counts that element's sites, in the structure's order.", "The formation energy is relative to bcc Rb, Mo's fitted energy and F₂'s fitted energy.", "The gap in r²SCAN+U may be too narrow, but a U on Mo or W can also open a gap in a crystal that is really a metal.", "r²SCAN+U can choose the wrong magnetic order, or give one to a crystal that really has none.", "A U can give moments to a compound with one d electron that really has none, as it does the metal SrVO₃, and VO₂, whose ions really pair.", "With a U, an order of the d orbitals can distort a crystal far more than it really does."], "caution": "Some of these results are doubtful; see the notes after them.", "values": {"formation_energy_eV_per_atom": -2.83, "energy_above_hull_meV_per_atom": 33, "band_gap_eV": 1.69, "gap_is_direct": true, "least_direct_gap_eV": 1.69, "density_g_per_cm3": 2.36, "volume_Å3_per_atom": 25.94, "magnetic_order": "ferromagnetic", "kind_of_order_is_decided_in_this_method": false, "net_moment_μB_per_formula_unit": 1.0, "dimensions_of_bonding": 3, "is_polar": false, "nearest_neighbours_Å": {"Mo–F": 1.88, "Rb–F": 2.78}, "neighbours": {"Rb": "6 F (2 at 2.78 and 4 at 2.83 Å) [RbF₆ octahedron]", "Mo": "6 F (4 at 1.88 and 2 at 1.91 Å) [MoF₆ octahedron]", "F1": "1 Mo at 1.91 Å and 1 Rb at 2.78 Å", "F2": "1 Mo at 1.88 Å and 1 Rb at 2.83 Å"}, "lowest_mixture_of_other_formulas": [{"formula": "RbMoF7", "space_group": "Pa-3", "share_of_atoms": 0.562, "formation_energy_eV_per_atom": -2.76, "structure_is_by_analogy": true}, {"formula": "RbMoF5", "space_group": "P2_1", "share_of_atoms": 0.438, "formation_energy_eV_per_atom": -2.903, "structure_is_by_analogy": true}], "energy_above_that_mixture_meV_per_atom": -7}, "measured": ["Measured on RbMoF6 (R-3): formation enthalpy -2099 kJ/mol (298 K, alkaline hypochlorite hydrolysis calorimetry).", "Measured on RbMoF6 (phase not stated): formation enthalpy -2084 kJ/mol, or -2.7 eV/atom.", "Measured on RbMoF6 (phase not stated): formation enthalpy -2084 kJ/mol."], "structure": {"cell": {"a": 6.537, "b": 6.775, "c": 9.372}, "sites": [["Rb", "2a", 0, 0, 0], ["Mo", "2c", 0.5, 0.5, 0], ["F", "4i", 0, 0, 0.2964], ["F", "8n", 0.3016, 0.299, 0]], "relaxed_in": "r²SCAN+U (U = 2.7 eV on Mo)", "before_relaxation": {"source": "a guess, made by putting other elements into another crystal's structure, and relaxing or resizing it with learned potentials", "space_group": "Fm-3m", "cell": {"a": 9.419}, "sites": [["Rb", "4a", 0, 0, 0], ["Mo", "4b", 0.5, 0.5, 0.5], ["F", "24e", 0.2998, 0, 0]]}}, "notes_on_the_results": {"notes": ["The lowest orders that were compared lie within 1 meV per magnetic atom of each other, so in this method the crystal would order only below about 10 K, if at all, unless other pairs of spins couple more strongly.", "The crystal's relaxation began in space group Fm-3m with 8 atoms in the primitive cell, and didn't keep that symmetry.", "The crystal lies 33 meV per atom above another structure of this formula, one built by analogy with a form of RbCrF₆, in space group P-1. That structure has a formation energy of −2.863 eV per atom and 15.9 Å³ per atom, and is listed with 8 atoms in its primitive cell. On its own mesh of k-points, that structure's gap is 1.6 eV in r²SCAN+U (a full calculation may find another magnetic order, and a gap that differs by about 1 eV).", "The magnetic order is undecided, since the lowest states are too close to rank with confidence.", "Occupations of the d shells' natural orbitals, out of 1 for each spin, with U = 2.7 eV on Mo: Mo, majority 0.96, 0.34, 0.33, 0.28, 0.27 and minority 0.32 × 2, 0.25 × 2, 0.21.", "The electrons with a U may settle in several states, and this is the lowest that a search found in this cell. The orbitals with a U have less symmetry than the starting structure, and the atoms were free to follow.", "The band gap is direct, at the zone-boundary point k = (0, 0, 1). Both edges of the gap belong to the majority spin. Here k is in the reciprocal axes of the conventional cell."]}, "run_times": {"relaxation_and_ground_state": ["The learned potential PET-MAD, first guess at the structure, which DFT may not use (8 atoms): 8 s on 4 vCPUs (AMD EPYC).", "r²SCAN+U single point (8 atoms, 4×4×4 k-mesh, spin-polarised): 9 s on 4 vCPUs (Intel Xeon).", "r²SCAN+U search for the lowest filling of the orbitals, 3 runs (8 atoms, 16 k-points, spin-polarised, light settings): 6 to 95 s each on 4 vCPUs (Intel Xeon), summing to 2.6 min.", "r²SCAN+U single point, 15 runs: from 7 s (8 atoms, 48 k-points, light settings) to 20 s (16 atoms, 24 k-points, spin-polarised, light settings) on 4 vCPUs (Intel Xeon), summing to 3.0 min.", "r²SCAN+U relaxation, 3 runs (8 atoms, spin-polarised): from 12 s (48 k-points, 2 steps) to 57 s (48 k-points, 12 steps) on 4 vCPUs (Intel Xeon), summing to 98 s.", "r²SCAN+U relaxation, 2 runs (spin-polarised, 2 steps): 12 s (8 atoms, 192 k-points) and 15 s (16 atoms, 96 k-points) on 16 vCPUs (Intel Xeon).", "r²SCAN+U single point with band energies (8 atoms, 192 k-points, bands at 70 k-points, spin-polarised): 29 s on 16 vCPUs (Intel Xeon).", "r²SCAN+U single point with band energies (8 atoms, 192 k-points, bands at 8 k-points, spin-polarised): 19 s on 4 vCPUs (Intel Xeon).", "Together these used 46 vCPU-minutes."]}}